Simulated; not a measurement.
{"material": "amorphous Si₆₄H₂₇N₉ at 2.388 g/cm³", "nominal_atomic_percent": {"H": 27.0, "N": 9.0, "Si": 64.0}, "how_its_cells_were_made": "Learned potentials (NEPs) cooled 6 melts of about 122 atoms (starting temperature 2600 to 2900 K) at 5.7 to 26 K/ps, at the stated density. Of several coolings of each, the amorphous one of lowest energy was annealed by the learned potential PET-MAD. The amorphous ones were 6 from NEP89. VASP, in r²SCAN+rVV10 without spin, then relaxed each glass's atoms at 0 K. Springs hindered gas molecules from forming while it was hot. The density is an input. So fast a quench leaves far more dangling bonds than a real film has, and the composition may really crystallise or unmix.", "cell": "Number 6 of 6. One cell's values scatter about the glass's.", "atoms_in_the_cell": {"H": 33, "N": 11, "Si": 78}, "structure": {"method": "A learned potential's quench, last relaxed in r²SCAN+rVV10 by our DFT code.", "cubic_cell_side_angstrom": 11.825, "positions_angstrom": {"H": [[0.14, 5.6, 5.11], [0.25, 6.53, 7.88], [10.89, 10.01, 9.74], [3.18, 7.83, 9.5], [2.28, 0.58, 5.69], [6.43, 7.97, 3.55], [4.02, 2.16, 0.71], [2.48, 1.18, 8.3], [0.12, 4.52, 7.58], [10.68, 9.16, 0.25], [0.4, 10.51, 11.05], [0.64, 0.93, 5.34], [4.57, 8.72, 3.44], [10.19, 4.54, 6.25], [11.04, 5.78, 0.36], [10.96, 8.11, 5.44], [0.8, 0.66, 9.65], [0.3, 9.21, 7.22], [11.78, 8.66, 2.45], [3.41, 6.72, 1.29], [6.95, 3.42, 11.27], [0.68, 4.18, 2.69], [7.06, 3.84, 4.21], [10.56, 5.33, 9.38], [10.5, 2.24, 5.38], [0.41, 11.36, 7.49], [1.23, 7.7, 5.92], [0.81, 3.35, 5.49], [2.81, 2.57, 6.57], [0.91, 10.33, 9.32], [1.77, 9.46, 5.18], [0.41, 6.33, 1.93], [0.32, 4.48, 11.33]], "N": [[1.53, 8.2, 0.43], [2.94, 10.03, 1.94], [11.75, 2.03, 7.62], [2.22, 7.67, 3.14], [2.31, 5.91, 10.91], [2.95, 1.25, 10.91], [11.53, 7.5, 10.26], [2.5, 9.97, 4.68], [3.01, 10.41, 11.0], [2.25, 8.23, 9.58], [2.26, 3.51, 9.6]], "Si": [[5.84, 1.72, 6.83], [7.19, 0.81, 3.83], [2.32, 9.94, 9.46], [5.02, 2.58, 1.73], [4.4, 8.06, 7.47], [2.99, 9.14, 0.34], [5.62, 10.65, 8.71], [11.3, 3.5, 8.46], [8.07, 6.68, 11.02], [5.36, 2.21, 9.06], [1.41, 11.08, 2.31], [4.82, 4.9, 6.38], [5.11, 4.49, 0.45], [2.14, 4.46, 2.56], [3.46, 2.72, 3.47], [7.88, 7.08, 6.3], [6.22, 6.5, 0.6], [2.77, 6.2, 3.91], [9.56, 10.04, 2.34], [11.2, 11.22, 3.53], [5.8, 7.89, 5.68], [0.96, 7.7, 1.98], [9.67, 6.17, 0.76], [3.02, 5.45, 0.64], [8.01, 2.77, 0.27], [3.1, 2.01, 9.37], [10.51, 8.87, 10.63], [3.23, 11.3, 5.55], [3.07, 5.02, 9.6], [3.22, 6.08, 7.56], [6.18, 9.83, 0.99], [6.94, 1.23, 1.58], [8.25, 8.69, 9.87], [10.2, 0.78, 0.76], [10.1, 11.04, 5.6], [8.33, 10.6, 4.2], [6.74, 11.36, 6.85], [8.66, 4.38, 1.76], [9.27, 7.99, 7.9], [11.29, 1.59, 2.65], [7.4, 5.17, 9.4], [1.51, 1.61, 0.0], [5.0, 11.74, 4.08], [8.96, 3.45, 8.92], [1.66, 6.27, 5.94], [6.28, 10.02, 4.99], [9.84, 2.24, 10.79], [3.64, 10.28, 7.6], [6.01, 0.39, 10.34], [1.36, 7.36, 10.75], [10.52, 5.02, 4.87], [8.2, 2.69, 4.68], [9.99, 3.36, 3.37], [4.05, 2.81, 5.78], [10.95, 6.67, 8.85], [7.88, 2.89, 6.9], [3.15, 9.05, 3.4], [0.31, 11.48, 0.3], [8.19, 11.15, 0.84], [5.07, 6.07, 4.38], [9.52, 0.46, 9.19], [5.83, 8.43, 9.29], [5.32, 4.34, 9.99], [7.12, 5.23, 3.36], [8.06, 10.99, 10.4], [4.44, 11.21, 1.84], [1.83, 1.52, 2.35], [0.67, 3.34, 10.46], [7.01, 5.13, 7.14], [9.28, 7.77, 2.42], [5.04, 8.25, 11.48], [0.04, 2.15, 5.92], [8.88, 6.52, 4.33], [3.96, 11.81, 11.43], [6.99, 8.02, 2.18], [10.79, 9.09, 6.56], [11.74, 0.52, 8.47], [8.81, 0.6, 6.97]]}}, "density": {"method": "It's an input.", "g_per_cm3": 2.39}, "pressure": {"method": "The static pressure at that density, in r²SCAN+rVV10 by our DFT code.", "known_error": "It was within 1.5 GPa of VASP's in 19 films. It depends on the quench, and isn't a prediction of a deposited film's stress.", "gpa": 6.7}, "thermal_conductivity": {"method": "Calculated by the harmonic theory of Allen and Feldman, in r²SCAN+rVV10 without spin, by our plane-wave PAW DFT code. That relaxed the cell's atoms again at its volume, to 0.003 eV/Å, and found its force constants by perturbation theory, at 500 eV and the k-point (¼, ¼, ¼). They were interpolated to 4×4×4 wavevectors. The long-ranged forces of the Born charges are left out in this cell, where the filled and empty levels at that k-point, which may be a defect's, lie within 0.5 eV, and the levels there are smeared by 0.05 eV. A mode's diffusivity sums its couplings to the others by the heat flux, and we gave that sum's delta function a Gaussian's standard deviation of 1.2 meV, which is four spacings of the lower half of the modes. The modes have Bose–Einstein statistics, and the structure is frozen at every temperature. Anharmonicity, the long free paths of sound waves, any electrons' heat and a film's interfaces are left out.", "known_error": "It failed its check, and can read far too low. For 17 films of silicon nitride, silicon and carbon at room temperature, it gave a median 0.7 of the measured value, and 0.4 to 1.0 for eight in ten. It told them apart no better than one constant does. Hydrogenated silicon came out at a third of the measured value, and a bulk diamond-like carbon at under a tenth. Three carbon films read 0.8 to 1.5 at room temperature, and 0.4 to 0.9 at 100 K.", "at_300_k_w_per_m_k": 0.611, "along_x_y_and_z_at_300_k_w_per_m_k": [0.545, 0.654, 0.635], "by_temperature_w_per_m_k": {"100 K": 0.359, "150 K": 0.47, "200 K": 0.538, "250 K": 0.582, "300 K": 0.611, "400 K": 0.646, "500 K": 0.665, "600 K": 0.676}}, "run_times": ["r²SCAN+rVV10 relaxation, perturbation theory and Allen–Feldman sums in our DFT code (122 atoms): 1,292 s on 16 vCPUs (AMD EPYC)."]}